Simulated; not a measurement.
{"formula": "Ag", "space_group": "Fm-3m", "property": "dilute substitutional solute", "of": {"solute": "Mo"}, "method": {"name": "r²SCAN supercell, relaxed in a fixed cell and corrected for its strain", "program": "dft", "known_error": "In pure non-magnetic metals, plain r²SCAN missed 22 measured heats of solution by 0.13 eV on average and up to 0.5, 32 changes of volume by 0.6 Å³ and up to 3.8, with transition metals' the worst, and 18 bindings with a vacancy by 0.07 eV and up to 0.2, and all three heats at saturation were 0.3 to 0.7 eV too high."}, "notes": ["One atom of Mo took the place of one of Ag in a supercell of 48 atoms that repeats every 10.1 Å, and the atoms were relaxed in the fixed cell.", "No site between the atoms was calculated. Each relaxation kept its starting symmetry, so a lower form with less would have been missed. Zero-point motion and the entropy of vibrations are left out."], "caution": "Some of these results are doubtful; see the notes after them.", "values": {"replaces": "Ag", "heat_of_solution_from_its_element_eV": 2.5, "heat_of_solution_at_saturation_eV": 2.5, "change_of_volume_Å3_per_solute_atom": 1.6, "solute_moment_μB": 2.7, "strongest_binding_with_a_neighbouring_vacancy_eV": -0.09}, "structure": {"cell": {"a": 4.105}, "sites": [["Ag", "4a", 0, 0, 0]], "relaxed_in": "r²SCAN", "starting_structure": "a measured one from the Crystallography Open Database"}, "ground_state": {"method": "r²SCAN", "program": "dft", "energy_above_hull_meV_per_atom": 0, "magnetic_order": "none"}, "notes_on_the_results": {"notes": ["Its heat of solution is 2.50 eV, counted from bcc Mo (space group Im-3m). None of the compounds of Mo that were calculated would form first, so the heat at saturation is the same. The higher that is, the less dissolves.", "Relaxing moves the nearest atoms: 12 Ag by 0.01 Å outwards on average. By the cell's stress and the host's bulk modulus, each atom of Mo would swell the crystal by 1.6 Å³, or 9% of a mean atom's volume. The Mo has a moment of 2.72 μB. A real solute's may fluctuate or be screened, which this calculation can't show, and its size and heat depend on it. The cell has a net moment of 3.31 μB, along the solute's.", "Its binding energy with a vacancy of Ag at 2.90 Å is −0.09 eV, so they repel. There the Mo moves 0.07 Å towards the empty site. That is counted from the solute and the vacancy in cells of their own, with every cell corrected for its strain.", "With the vacancy, the cell has a net moment of 3.6 μB, which the real crystal may lack, and the binding energy is that of this magnetic state."]}, "run_times": {"this_property": ["Choice of a supercell: 3 s on 16 vCPUs (AMD EPYC).", "r²SCAN single point, 3 runs (1 atom, 8,640 k-points): 38 to 40 s each on 4 vCPUs (AMD EPYC), summing to 2.0 min.", "r²SCAN single point, 7 runs: from 67 s (48 atoms, 3×3×3 k-mesh, spin-polarised) to 9.7 min (47 atoms, 180 k-points, spin-polarised) on 16 vCPUs (AMD EPYC), summing to 24 min.", "r²SCAN relaxation in a fixed cell, 8 runs (3×3×3 k-mesh): from 33 s (48 atoms, 3 steps) to 2.9 min (47 atoms, spin-polarised, 4 steps) on 16 vCPUs (AMD EPYC), summing to 10 min.", "Together these used 9.3 vCPU-hours.", "Its runs, timed or not, include those on the perfect crystal, but not any shared ones behind its elements' energies and its competing phases."]}}